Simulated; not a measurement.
{"subject": "Segregation of P in place of Cu to the (112)[1-10] symmetric tilt boundary of CuAl2 (θ phase)", "series": ["Guests in place of Cu at the (112)[1-10] symmetric tilt boundary of CuAl2 (θ phase), in which the guest changes", "P in place of Cu at the grain boundaries of CuAl2 (θ phase), in which the boundary changes"], "method": "Plane-wave PAW r²SCAN, at a cutoff of 450 eV, with no spin–orbit coupling, zero-point energy or entropy. The periodic cell has 138 sites and one guest for every 0.83 nm² of the boundary, 9.8 Å from its images. Its size is fixed, and its second boundary, whose atoms are held, is 12.1 Å away. The learned potential PET-MAD proposed forms at the boundary from 61 starts. r²SCAN relaxed 9 of those forms, mostly the likeliest to be lowest. The perfect crystal, in a cell of 96 sites, was searched likewise. Throughout, the perfect crystal included, the guest replaces one Cu atom. It may prefer another sort of site, which isn't compared here. A guest beside a vacancy wasn't tried, and a large one may lie lower there. Relaxations ran to 0.015 eV/Å, looser than the program's default, on 6 k-points with a Gaussian smearing of 0.25 eV. Each energy is a single point on 31 k-points, at a smearing of 0.15 eV, with a search for lower electronic states, extrapolated to no smearing. In those the program solves a few k-points and interpolates to the rest, which isn't its default, and the search's trials take a coarser mesh. The other cells' meshes are about as dense. The other methods are such single points on r²SCAN's lowest structures, scaled to their own volume of CuAl2: PBEsol (360 eV, lengths × 1.0011) and RPBE (360 eV, lengths × 1.0199). Neighbours are an element's atoms up to 1.25 times as far as its nearest. A Bader charge is left out where the program warned that the basins are ill-defined. A segregation energy is a form's energy less that of the guest's lowest form in the perfect crystal, so a negative one means that the boundary binds it. Whether the guest would dissolve or precipitate isn't tested.", "known_errors": "In our tests on 6 cases in conducting compounds, twice the area moved the lowest segregation energy by 0.03 eV on average (3% of the mean size, and at most 0.05 eV), and the change in the work of separation by 0.02 eV on average (2% of the mean size, and at most 0.03 eV). Harder searches on other potentials found a form over 0.05 eV lower, in the bulk or at the boundary, in 1 of 20 random cases, and on the faces in 1 of 20. The wider cells were of NiAl, RuAl and TiN, the searches were in those, ZrN and TaN, and neither had a silicide or an antisite.", "lab_check": "Too few measurements could be compared to pass or fail our segregation energies in conducting compounds. Against the only one, a loosely measured free energy in NiAl, r²SCAN bound the guest too strongly, by 438% of the measured size.", "clean_boundary": {"method": "r²SCAN", "crystal": "θ phase", "disorientation_deg": 59.03, "energy_J_m2": 0.232, "excess_volume_A": 0.06, "work_of_separation_J_m2": 2.27, "roomiest_hole_radius_A": 2.33, "roomiest_hole_radius_in_the_bulk_A": 1.85, "repeat_in_coincidence_cells": 2, "found_by": "A search of 14,672 trials on interatomic potentials, ranked by the learned PET-MAD, varied the grains' slide, the boundary's number of atoms and its repeat, at the crystal's composition. r²SCAN relaxed the lowest candidates, and this is the lowest of those that ended soundly, or the simplest that ties with it."}, "in_the_perfect_crystal": [{"form": "in place of Cu", "r²SCAN": {"site_without_the_guest": {"neighbours": "2 Cu at a mean 2.40 Å and 8 Al at a mean 2.56 Å", "Voronoi_volume_A3": 12.1}, "guest_to_neighbours_A": {"Cu": [2.37, 2.37], "Al": [2.65, 2.65, 2.65, 2.65, 2.65, 2.65, 2.65, 2.66]}, "guest_Voronoi_volume_A3": 13.2, "largest_move_of_the_host_A": 0.1, "guest_Bader_charge_e": -2.15}}], "at_the_boundary": [{"form": "in place of Cu, on the plane", "such_places_per_nm2": 1.21, "r²SCAN": {"site_without_the_guest": {"neighbours": "7 Al at a mean 2.59 Å and 2 Cu at a mean 2.60 Å", "Voronoi_volume_A3": 13.8}, "guest_off_that_site_A": 0.52, "guest_to_neighbours_A": {"Al": [2.37, 2.46, 2.51, 2.55, 2.6, 2.73], "Cu": [2.42]}, "guest_Voronoi_volume_A3": 14.7, "largest_move_of_the_host_A": 0.42, "segregation_energy_eV": -0.15}}, {"form": "in place of Cu, 1.9 Å from the plane", "such_places_per_nm2": 1.21, "r²SCAN": {"site_without_the_guest": {"neighbours": "8 Al at a mean 2.58 Å and 2 Cu at a mean 2.70 Å", "Voronoi_volume_A3": 13.3}, "guest_off_that_site_A": 0.47, "guest_to_neighbours_A": {"Cu": [2.35], "Al": [2.43, 2.51, 2.6, 2.61, 2.62, 2.73, 2.74]}, "guest_Voronoi_volume_A3": 14.5, "largest_move_of_the_host_A": 0.34, "segregation_energy_eV": -0.13}}, {"form": "in place of Cu, 0.2 Å from the plane", "such_places_per_nm2": 1.21, "r²SCAN": {"site_without_the_guest": {"neighbours": "7 Al at a mean 2.52 Å and 3 Cu at a mean 2.75 Å", "Voronoi_volume_A3": 13.1}, "guest_off_that_site_A": 0.59, "guest_to_neighbours_A": {"Cu": [2.42], "Al": [2.44, 2.45, 2.53, 2.55, 2.55, 2.56, 2.69]}, "guest_Voronoi_volume_A3": 14.0, "largest_move_of_the_host_A": 0.35, "guest_Bader_charge_e": -2.5, "segregation_energy_eV": -0.12}}, {"form": "in place of Cu, 0.2 Å from the plane (the roomiest site)", "such_places_per_nm2": 1.21, "r²SCAN": {"site_without_the_guest": {"neighbours": "9 Al at a mean 2.68 Å and 2 Cu at a mean 2.70 Å", "Voronoi_volume_A3": 13.9}, "guest_off_that_site_A": 0.6, "guest_to_neighbours_A": {"Al": [2.43, 2.5, 2.5, 2.52, 2.62, 2.64, 2.95, 3.0], "Cu": [2.52]}, "guest_Voronoi_volume_A3": 14.3, "largest_move_of_the_host_A": 0.27, "segregation_energy_eV": -0.09}}, {"form": "in place of Cu, 1.9 Å from the plane", "such_places_per_nm2": 1.21, "r²SCAN": {"site_without_the_guest": {"neighbours": "9 Al at a mean 2.63 Å and 2 Cu at a mean 2.62 Å", "Voronoi_volume_A3": 13.0}, "guest_off_that_site_A": 0.49, "guest_to_neighbours_A": {"Cu": [2.33], "Al": [2.43, 2.51, 2.53, 2.56, 2.62, 2.8, 2.93, 2.98]}, "guest_Voronoi_volume_A3": 14.4, "largest_move_of_the_host_A": 0.58, "segregation_energy_eV": -0.02}}, {"form": "in place of Cu, 1.9 Å from the plane", "such_places_per_nm2": 1.21, "r²SCAN": {"site_without_the_guest": {"neighbours": "8 Al at a mean 2.53 Å and 1 Cu at a mean 2.46 Å", "Voronoi_volume_A3": 12.8}, "guest_off_that_site_A": 0.35, "guest_to_neighbours_A": {"Al": [2.46, 2.47, 2.52, 2.53, 2.58, 2.9, 3.01], "Cu": [2.52]}, "guest_Voronoi_volume_A3": 15.3, "largest_move_of_the_host_A": 0.54, "segregation_energy_eV": 0.05}}, {"form": "in place of Cu, 1.6 Å from the plane (the tightest site)", "such_places_per_nm2": 1.21, "r²SCAN": {"site_without_the_guest": {"neighbours": "8 Al at a mean 2.55 Å and 2 Cu at a mean 2.48 Å", "Voronoi_volume_A3": 12.3}, "guest_off_that_site_A": 0.36, "guest_to_neighbours_A": {"Cu": [2.38, 2.44], "Al": [2.5, 2.51, 2.53, 2.54, 2.56, 2.87, 3.04]}, "guest_Voronoi_volume_A3": 13.7, "largest_move_of_the_host_A": 0.34, "segregation_energy_eV": 0.39}}], "lowest_form": {"segregation_energy_eV": {"r²SCAN": -0.15, "PBEsol": -0.06, "RPBE": -0.11}, "agreement": "The methods agree on the sign. In r²SCAN, PBEsol and RPBE the boundary binds the guest. They span 0.09 eV, or 60% of the largest."}, "cohesion": {"method": "The cell is parted at the weakest cut that was found for the clean boundary (others may be as weak) by 13 Å of vacuum, with a dipole correction, and relaxed. The change in the work of separation is the guest's energy on the faces less that in its lowest form at the boundary (Rice and Wang's measure), so a positive one strengthens it and a negative one embrittles it. This is ideal brittle parting, with no plasticity, and it matters only as far as the guest gathers there. r²SCAN relaxed 4 of the potential's forms on the faces.", "lab_check": "Too few measurements could be compared to pass or fail our changes to cohesion in conducting compounds. r²SCAN had the right sign for 0 of 2 guests that mechanical tests find to strengthen NiAl's boundaries, or for 2 of 2 with the guest left where the cut finds it. No other compound was checked.", "doubts": ["Some of these results are doubtful; see the notes after them."], "with_the_guest_in_its_lowest_form_on_or_just_under_either_face": {"form": "0.4 Å beyond the outermost plane of a face that ends in Al, with one Cu site left empty 1.5 Å away", "r²SCAN": {"site_without_the_guest": {"neighbours": "5 Al at a mean 2.45 Å and 2 Cu at a mean 2.58 Å"}, "guest_off_that_site_A": 1.52, "guest_to_neighbours_A": {"Al": [2.41, 2.41, 2.45, 2.47]}, "largest_move_of_the_host_A": 1.04, "guest_Bader_charge_e": -2.06, "change_in_work_function_eV": 0.01, "segregation_energy_eV": -1.73}, "change_in_work_of_separation_eV_per_guest": {"r²SCAN": -1.58, "PBEsol": -1.48, "RPBE": -1.33}, "at_this_coverage": {"r²SCAN": {"J_m2": -0.31, "percent_of_the_clean_work": -13.5}}, "agreement": "The methods agree on the sign. In r²SCAN, PBEsol and RPBE it lowers the work of separation of the boundary. They span 0.25 eV, or 16% of the largest."}, "with_the_guest_left_where_that_cut_finds_it": {"form": "in place of Cu, in the outermost plane of a face that ends in Al", "r²SCAN": {"site_without_the_guest": {"neighbours": "6 Al at a mean 2.53 Å and 2 Cu at a mean 2.64 Å"}, "guest_off_that_site_A": 1.39, "guest_to_neighbours_A": {"Al": [2.41, 2.47, 2.52, 2.55], "Cu": [2.67]}, "largest_move_of_the_host_A": 1.54, "guest_Bader_charge_e": -1.94, "change_in_work_function_eV": 0.01, "segregation_energy_eV": -1.3}, "change_in_work_of_separation_eV_per_guest": {"r²SCAN": -1.15, "PBEsol": -1.0, "RPBE": -0.94}, "at_this_coverage": {"r²SCAN": {"J_m2": -0.22, "percent_of_the_clean_work": -9.8}}, "agreement": "The methods agree on the sign. In r²SCAN, PBEsol and RPBE it lowers the work of this parting, which isn't the easiest. They span 0.21 eV, or 18% of the largest."}, "notes_on_the_results": {"doubts": ["So its faces are metastable, and the value of a guest that disturbs them is unsure by up to about 0.7 eV."]}}, "structure": {"about": "The lowest form at the boundary, relaxed in r²SCAN, in Å, from the guest outwards. The boundary is normal to z.", "cell": [[8.487, 4.875, 0.0], [0.0, 9.75, 0.0], [0.0, 0.0, 24.134]], "atoms": "P 0.00 0.00 0.00; Al 0.88 1.92 1.07; Cu -1.20 -1.73 1.18; Al 2.26 -0.73 -0.64; Al 0.97 -0.82 2.16; Al 0.10 0.32 -2.53; Al -1.17 2.12 -0.94; Al -2.09 0.69 1.61; Al -1.22 -2.70 -1.07; Cu 0.96 -2.14 -2.31; Al 1.06 -3.10 0.34; Al -2.65 0.29 -2.40; Cu -1.28 3.08 1.39; Al -3.44 -1.20 -0.09; Cu 0.88 2.74 -2.26; Cu -1.22 -0.69 3.46; Cu -3.49 1.41 -0.26; Al 3.13 1.71 -1.32; Cu 3.15 -1.91 1.25; Al -0.46 1.82 3.52; Al 3.80 0.63 1.42; Cu 3.05 2.95 1.22; Al 3.06 -0.73 -3.15; Al 2.25 1.75 3.47; Al -1.16 -2.16 -3.79; Cu -3.29 -2.19 -2.31; Cu 3.06 -0.70 3.43; Al -0.42 -3.06 3.50; Cu 0.95 -0.91 -4.49; Al 1.98 4.21 -0.59; Al -3.34 -1.90 2.69; Al -1.18 2.66 -3.79; Al -1.93 -4.15 1.48; Cu -3.34 2.78 -2.30; Al 0.84 4.47 2.07; Al 1.71 1.54 -4.47; Al 0.89 -0.79 4.93; Al 2.25 -3.11 3.47; Al 0.23 -4.50 -2.62; Cu -0.54 -5.18 -0.43; Al -3.33 2.95 2.85; Al -1.17 0.34 -5.14; Al -3.37 0.58 4.13; Cu -3.30 -0.95 -4.45; Cu -1.24 0.50 5.56; Al -2.57 -4.59 -2.41; Al 3.05 3.89 -3.12; Al 1.76 -3.32 -4.51; Cu 0.95 3.91 -4.50; Cu 2.98 4.14 3.44; Al -2.00 -1.93 5.55; Al -4.05 1.53 -4.46; Cu 3.00 0.47 5.52; Al 0.88 4.11 4.89; Al 0.89 1.76 6.19; Al 3.53 5.41 1.43; Al -2.00 2.96 5.58; Cu -1.25 -5.49 3.51; Cu 0.95 0.30 -6.58; Al -3.24 -5.87 -0.06; Al 3.07 -0.97 -5.92; Al -3.35 -4.23 4.14; Al 0.18 -2.13 -6.56; Al -4.09 -3.35 -4.44; Al -1.17 -4.52 -5.13; Al 3.78 -1.96 5.55; Al 0.90 -3.13 6.21; Al 0.19 2.73 -6.57; Cu -1.23 -4.36 5.60; Al 3.05 6.35 -1.90; Al 3.79 2.91 5.53; Cu -3.29 0.27 -6.53; Al -2.51 -2.16 -6.53; Al -2.52 2.72 -6.53; Al -0.46 -0.78 7.65; Al 3.07 3.90 -5.90; Al -3.35 0.38 6.97; Cu -1.24 1.69 7.65; Al 2.21 -0.84 7.60; Al 3.06 1.56 -7.20; Cu -3.29 -5.81 -4.45; Al -1.17 0.22 -7.96; Cu 3.02 5.35 5.52; Cu 3.00 1.65 7.61; Cu 0.95 5.17 -6.55; Cu -1.24 -3.20 7.67; Cu -3.29 -4.59 -6.52; Al -0.46 4.10 7.67; Cu 0.95 1.53 -8.67; Al 2.20 4.03 7.58; Al 1.75 -0.94 -8.65; Al -3.37 -4.48 6.97; Al 0.89 1.45 8.97; Al -3.37 -1.96 8.29; Al -1.16 -4.65 -7.95; Cu 0.99 -3.34 -8.61; Cu -3.28 1.50 -8.60; Al -3.37 2.92 8.28; Al -4.09 -0.98 -8.60; Al 0.90 -3.31 9.00; Al 1.74 3.91 -8.63; Al -1.16 -2.13 -9.33; Cu -3.29 -3.37 -8.58; Al -1.18 2.78 -9.32; Al -1.96 0.44 9.67; Cu -1.23 -1.97 9.78; Al 3.09 6.43 -7.19; Al 3.75 0.30 9.51; Cu -1.22 2.87 9.78; Cu 3.00 6.52 7.61; Cu 3.06 -2.11 9.83; Al 3.07 1.49 -10.01; Al 0.18 0.19 -10.61; Cu 3.06 2.73 9.88; Al 0.85 -1.00 10.68; Al -2.56 0.16 -10.56; Al -1.90 -4.40 9.76; Cu 0.94 -2.15 -10.85; Al -4.07 -5.85 -8.59; Al 0.94 3.99 10.40; Cu 0.83 2.76 -10.86; Al 3.71 5.14 9.51; Cu -3.27 -2.18 -10.76; Al 0.32 -4.59 -10.56; Cu -3.26 2.70 -10.76; Al -3.27 -1.44 11.05; Al 1.76 1.37 11.50; Al 3.03 -0.93 -11.35; Al -2.66 -4.62 -10.58; Al -1.24 1.73 11.96; Al 1.96 -3.51 11.53; Al 3.11 6.26 -10.02; Cu -4.01 1.03 11.66; Al -1.13 -2.89 12.03; Cu 4.19 1.13 11.75; Al 3.00 3.86 -11.54; Cu -1.10 4.17 11.94; Al -3.36 -6.26 11.05"}, "run_times": ["relaxations with the learned potential PET-MAD, which propose the guest's sites, 3 runs (96 to 138 atoms): 34 to 301 s each on 16 vCPUs (AMD EPYC, Intel Xeon).", "r²SCAN relaxation, 25 runs (96 to 138 atoms): 80 to 669 s each on 8 vCPUs (AMD EPYC, Intel Xeon).", "r²SCAN single point, with a search for lower electronic states, in the DFT code, 2 runs (96 atoms): 375 to 403 s each on 8 vCPUs (AMD EPYC).", "PBEsol stresses of the perfect crystal, for its lattice, in the DFT code (6 atoms): 51 s on 16 vCPUs (AMD EPYC).", "PBEsol single point, with a search for lower electronic states, in the DFT code, 2 runs (96 atoms): 158 to 162 s each on 8 vCPUs (AMD EPYC).", "RPBE stresses of the perfect crystal, for its lattice, in the DFT code (6 atoms): 49 s on 16 vCPUs (AMD EPYC).", "RPBE single point, with a search for lower electronic states, in the DFT code, 2 runs (96 atoms): 138 to 191 s each on 8 vCPUs (AMD EPYC).", "r²SCAN single point, with a search for lower electronic states, in the DFT code (138 atoms): 32 s on one H100.", "r²SCAN single point, with a search for lower electronic states, in the DFT code, 7 runs (138 atoms): 262 to 506 s each on 16 vCPUs (AMD EPYC, Intel Xeon).", "PBEsol single point, with a search for lower electronic states, in the DFT code (138 atoms): 162 s on 16 vCPUs (AMD EPYC).", "PBEsol single point, with a search for lower electronic states, in the DFT code (138 atoms): 16 s on one H100.", "RPBE single point, with a search for lower electronic states, in the DFT code (138 atoms): 132 s on 16 vCPUs (AMD EPYC).", "RPBE single point, with a search for lower electronic states, in the DFT code, 3 runs (138 atoms): 16 to 19 s each on one H200.", "r²SCAN single point, with a search for lower electronic states, in the DFT code, 3 runs (138 atoms): 39 to 51 s each on one H200.", "PBEsol single point, with a search for lower electronic states, in the DFT code, 3 runs (138 atoms): 18 to 28 s each on one H200.", "RPBE single point, with a search for lower electronic states, in the DFT code (138 atoms): 23 s on one H100."]}